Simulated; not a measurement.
{"formula": "Rh9PdPt2", "space_group": "P4/mmm", "property": "plasma frequency and Fermi velocity", "method": {"name": "r²SCAN", "program": "The DFT code and BoltzTraP2 26.3.1", "known_error": "In our tests on 28 metals, its plasma frequencies missed the measured ones by 13% in the median and were mostly too high, most of all in the magnets Fe and FeSn, at 1.7 and 2.6 times the measured."}, "notes": ["The sums over the Fermi surface are at 300 K, without spin–orbit coupling. The plasma frequency is Drude's, unscreened. All electrons are taken to have one mean free path λ, which isn't calculated. Correlations that make electrons heavier are left out.", "These are the figures of the magnetic order that is given, and can change much with that order.", "The remaining notes are on the crystal's structure and ground state.", "The magnetic orders were compared without spin–orbit coupling, which is strong on Rh, and can change which is lowest."], "caution": "Some of these results are doubtful; see the notes after them.", "structure": {"cell": {"a": 3.832, "c": 11.496}, "sites": [["Rh", "1a", 0, 0, 0], ["Rh", "2e", 0, 0.5, 0.5], ["Rh", "2g", 0, 0, 0.333], ["Rh", "4i", 0, 0.5, 0.167], ["Pd", "1c", 0.5, 0.5, 0], ["Pt", "2h", 0.5, 0.5, 0.3333]], "relaxed_in": "r²SCAN", "starting_structure": "a calculated one from the Alexandria database"}, "values": {"plasma_frequency_eV": 7.38, "rms_fermi_velocity_1e5_m_per_s": 4.49, "resistivity_times_mean_free_path_1e-16_ohm_m2": 4.46, "lowest_plasma_frequency_eV": 7.05, "highest_plasma_frequency_eV": 7.54, "resistivity_times_mean_free_path_along_best_axis_1e-16_ohm_m2": 4.25, "resistivity_times_mean_free_path_along_worst_axis_1e-16_ohm_m2": 4.95, "spin_polarisation_of_current_percent": -10}, "ground_state": {"method": "r²SCAN", "program": "dft", "energy_above_hull_meV_per_atom": 38, "magnetic_order": "ferromagnetic", "kind_of_order_is_decided_in_this_method": false}, "notes_on_the_results": {"notes": ["The plasma frequency is 7.54 eV in the ab plane and 7.05 along c, with a root mean square of 7.38.", "The resistivity times λ is 4.25 × 10⁻¹⁶ Ω m² in the ab plane and 4.95 along c, with a harmonic mean of 4.46.", "The mean plasma frequency is 4.94 eV for the majority spin and 5.48 eV for the minority spin, which add in squares. In these sums the two spins have 0.78 and 0.68 states per eV and atom, with root-mean-square velocities of 4.12 and 4.89 × 10⁵ m/s. With one relaxation time, the current's spin polarisation is 10%, in favour of the minority spin.", "A check of the slopes at some points suggests that the interpolation makes the plasma frequency about 5% too low.", "The remaining notes are on the crystal's structure and ground state.", "The magnetic order is undecided, since the lowest states are too close to rank with confidence. DFT often gives a metal weak moments that the real one lacks, so this one's may not be real."]}, "run_times": {"this_property": ["r²SCAN single point with band energies, 77 runs (12 atoms, 648 k-points, spin-polarised): from 21 s (bands at 333 k-points) to 2.1 min (bands at 342 k-points) on 16 vCPUs, summing to 64 min.", "BoltzTraP2, band interpolation and Boltzmann transport, 5 runs (12 atoms): from 12 s (36 bands, 56 irreducible k-points) to 58 s (38 bands, 1,944 irreducible k-points) on 4 vCPUs (AMD EPYC), summing to 2.1 min.", "BoltzTraP2, band interpolation and Boltzmann transport, 2 runs (12 atoms, 39 bands): 2.4 min (5,325 irreducible k-points) and 23 min (14,700 irreducible k-points) on 32 vCPUs.", "Together these used 30 vCPU-hours."]}}